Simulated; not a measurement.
{"material": "amorphous Al₀.₅Mg₀.₅O₁.₀₇N₀.₁₂ on 4H-SiC", "family": "amorphous insulators on GaN and silicon carbide", "design": {"channel": "4H-SiC", "host": "Al", "guest": "Mg", "share": 0.5, "nitrogen": 0.1}, "what": "one periodic stack of amorphous Al₀.₅Mg₀.₅O₁.₀₇N₀.₁₂ and 4H-SiC(0001), with two interfaces", "formula": "Al28Mg28C120H24N8O70Si120", "method": "Quenched from the melt with the learned potential PET-MAD, and partly relaxed in r²SCAN with the channel's inner planes held. The barriers use this stack's line-up, HSE06 edges for the channel, and dielectric-dependent PBE0 edges for the vibrating glass. The channel is two mirrored halves, whose backs are capped with hydrogen and face each other across a gap.", "check_against_measurements": {"summary": "Barriers for holes were compared with 18 photoemission values from three groups, mostly of simple oxides on GaN. A change of insulator within one group's values was 0.63 eV off, against 1.03 eV for predicting no change, but among the metal oxides alone it was hardly better than predicting no change. Barriers for electrons failed the same check (1.6 eV off, no better than no change), and oxynitrides, the interface's own dipole and the other properties are unchecked.", "properties": {"barrier for holes": {"bar": "missed, with an error in a change of 0.63 eV, where 0.5 was allowed and predicting no change gives 1.03", "least_change_taken_as_resolved": "0.65 eV"}}, "failed": {"barrier for electrons": "an error in a change of 1.63 eV, against a bar of 0.50 and 1.60 for predicting no change"}}, "known_limit": "Against 12 measured cases on GaN and SiC, ten of this method's conduction edges were within about 0.8 eV, as often high as low. MgO's was about 3 eV too low, and that of an oxide of Al and Ti 1.5 eV too high. So a change in the barrier for electrons between insulators was no better than predicting none.", "caveats": ["By our own rule, a cell is partly crystallised if its cations' strongest Bragg peak is over half a perfect crystal's. Glassy ones have 0.15 to 0.4 of it, and some lie between.", "The hybrid's gaps of these glasses can miss those of real films by about 2 eV either way. Silica's is 9.9 eV against a measured 8.9 (Afanas'ev and Stesmans, 2000), and MgO's barriers on GaN are 2.3 eV for holes and 0.1 for electrons, against a measured 1.2 and 2.8 (Supardan and colleagues, 2019)."], "why_null": "On GaN, this method put the conduction edge about 3 eV too low for MgO, and 1.5 eV too high for an oxide of Al and Ti, so it gives no barrier for electrons for insulators like those.", "against_photoemission": "This very pair wasn't compared. In the check's Al₂O₃ on 4H-SiC, the insulator's conduction edge over the channel's valence edge is 0.82 eV below one group's measured value, and the barrier for holes is 0.71 eV above one group's measured value. In the check's Al₂Hf₂O₇ on 4H-SiC, the insulator's conduction edge over the channel's valence edge is 0.24 eV below one group's measured value, and the barrier for holes is 1.01 eV above one group's measured value. Nitrogen moves the valence edge, and this design may miss by another amount.", "quench_ps": 13.8, "partly_crystallised": false, "strongest_bragg_peak_of_the_cations": 0.255, "barriers_ev": {"electrons": null, "holes": 1.925}, "r2scan_gap_at_one_k_point_ev": 2.706, "largest_force_left_ev_angstrom": 0.524, "structure_from_learned_potential": {"lattice_angstrom": [[9.228, 5.328, 0.0], [-9.228, 5.328, 0.0], [0.0, 0.0, 45.345]], "sites_fractional": [["Si", 0.9972, 0.4964, 0.6048], ["Si", 0.165, 0.8326, 0.6046], ["Si", 0.0015, 0.003, 0.6024], ["Si", 0.1678, 0.3374, 0.6046], ["Si", 0.3357, 0.6693, 0.6039], ["Si", 0.3333, 0.1706, 0.6047], ["Si", 0.4977, 0.5004, 0.6064], ["Si", 0.6682, 0.8318, 0.6024], ["Si", 0.499, 0.9973, 0.6043], ["Si", 0.6639, 0.3298, 0.6052], ["Si", 0.8372, 0.6699, 0.6046], ["Si", 0.8285, 0.1655, 0.6052], ["C", 0.1663, 0.6665, 0.5913], ["C", 0.3326, 0.0005, 0.5917], ["C", 0.1682, 0.1711, 0.5903], ["C", 0.3327, 0.5023, 0.5906], ["C", 0.5004, 0.8335, 0.5899], ["C", 0.5, 0.3344, 0.591], ["C", 0.6682, 0.6649, 0.5906], ["C", 0.8334, 0.0016, 0.5903], ["C", 0.6635, 0.1642, 0.5905], ["C", 0.8319, 0.4993, 0.5916], ["C", 0.0019, 0.8349, 0.5899], ["C", 0.9981, 0.331, 0.591], ["Si", 0.1665, 0.6665, 0.5491], ["Si", 0.3333, 0.0003, 0.5492], ["Si", 0.1673, 0.1681, 0.5487], ["Si", 0.3332, 0.5003, 0.549], ["Si", 0.4998, 0.8333, 0.5484], ["Si", 0.5001, 0.3337, 0.5493], ["Si", 0.6668, 0.6656, 0.549], ["Si", 0.8333, 0.0007, 0.5486], ["Si", 0.6659, 0.1662, 0.5489], ["Si", 0.8326, 0.4997, 0.5493], ["Si", 0.0003, 0.8333, 0.5485], ["Si", 0.9996, 0.3328, 0.5491], ["C", 0.1667, 0.5, 0.5351], ["C", 0.3333, 0.8333, 0.5351], ["C", 0.1667, 1.0, 0.5351], ["C", 0.3333, 0.3333, 0.5351], ["C", 0.5, 0.6667, 0.5351], ["C", 0.5, 0.1667, 0.5351], ["C", 0.6667, 0.5, 0.5351], ["C", 0.8333, 0.8333, 0.5351], ["C", 0.6667, 1.0, 0.5351], ["C", 0.8333, 0.3333, 0.5351], ["C", 0.0, 0.6667, 0.5351], ["C", 0.0, 0.1667, 0.5351], ["Si", 0.1667, 0.5, 0.4933], ["Si", 0.3333, 0.8333, 0.4933], ["Si", 0.1667, 1.0, 0.4933], ["Si", 0.3333, 0.3333, 0.4933], ["Si", 0.5, 0.6667, 0.4933], ["Si", 0.5, 0.1667, 0.4933], ["Si", 0.6667, 0.5, 0.4933], ["Si", 0.8333, 0.8333, 0.4933], ["Si", 0.6667, 1.0, 0.4933], ["Si", 0.8333, 0.3333, 0.4933], ["Si", 0.0, 0.6667, 0.4933], ["Si", 0.0, 0.1667, 0.4933], ["C", 0.1667, 0.6667, 0.4794], ["C", 0.3333, 0.0, 0.4794], ["C", 0.1667, 0.1667, 0.4794], ["C", 0.3333, 0.5, 0.4794], ["C", 0.5, 0.8333, 0.4794], ["C", 0.5, 0.3333, 0.4794], ["C", 0.6667, 0.6667, 0.4794], ["C", 0.8333, 0.0, 0.4794], ["C", 0.6667, 0.1667, 0.4794], ["C", 0.8333, 0.5, 0.4794], ["C", 0.0, 0.8333, 0.4794], ["C", 0.0, 0.3333, 0.4794], ["Si", 0.1667, 0.6667, 0.4378], ["Si", 0.3333, 0.0, 0.4378], ["Si", 0.1667, 0.1667, 0.4378], ["Si", 0.3333, 0.5, 0.4378], ["Si", 0.5, 0.8333, 0.4378], ["Si", 0.5, 0.3333, 0.4378], ["Si", 0.6667, 0.6667, 0.4378], ["Si", 0.8333, 0.0, 0.4378], ["Si", 0.6667, 0.1667, 0.4378], ["Si", 0.8333, 0.5, 0.4378], ["Si", 0.0, 0.8333, 0.4378], ["Si", 0.0, 0.3333, 0.4378], ["C", 1.0, 0.5, 0.424], ["C", 0.1667, 0.8333, 0.424], ["C", 0.0, 0.0, 0.424], ["C", 0.1667, 0.3333, 0.424], ["C", 0.3333, 0.6667, 0.424], ["C", 0.3333, 0.1667, 0.424], ["C", 0.5, 0.5, 0.424], ["C", 0.6667, 0.8333, 0.424], ["C", 0.5, 1.0, 0.424], ["C", 0.6667, 0.3333, 0.424], ["C", 0.8333, 0.6667, 0.424], ["C", 0.8333, 0.1667, 0.424], ["Si", 1.0, 0.5, 0.3822], ["Si", 0.1667, 0.8333, 0.3822], ["Si", 0.0, 0.0, 0.3822], ["Si", 0.1667, 0.3333, 0.3822], ["Si", 0.3333, 0.6667, 0.3822], ["Si", 0.3333, 0.1667, 0.3822], ["Si", 0.5, 0.5, 0.3822], ["Si", 0.6667, 0.8333, 0.3822], ["Si", 0.5, 1.0, 0.3822], ["Si", 0.6667, 0.3333, 0.3822], ["Si", 0.8333, 0.6667, 0.3822], ["Si", 0.8333, 0.1667, 0.3822], ["C", 0.1667, 0.6667, 0.3683], ["C", 0.3333, 0.0, 0.3683], ["C", 0.1667, 0.1667, 0.3683], ["C", 0.3333, 0.5, 0.3683], ["C", 0.5, 0.8333, 0.3683], ["C", 0.5, 0.3333, 0.3683], ["C", 0.6667, 0.6667, 0.3683], ["C", 0.8333, 0.0, 0.3683], ["C", 0.6667, 0.1667, 0.3683], ["C", 0.8333, 0.5, 0.3683], ["C", 0.0, 0.8333, 0.3683], ["C", 0.0, 0.3333, 0.3683], ["H", 0.1667, 0.6667, 0.3447], ["H", 0.3333, 0.0, 0.3447], ["H", 0.1667, 0.1667, 0.3447], ["H", 0.3333, 0.5, 0.3447], ["H", 0.5, 0.8333, 0.3447], ["H", 0.5, 0.3333, 0.3447], ["H", 0.6667, 0.6667, 0.3447], ["H", 0.8333, 0.0, 0.3447], ["H", 0.6667, 0.1667, 0.3447], ["H", 0.8333, 0.5, 0.3447], ["H", 0.0, 0.8333, 0.3447], ["H", 0.0, 0.3333, 0.3447], ["Si", 0.001, 0.4996, 0.0012], ["Si", 0.1609, 0.8319, 0.0001], ["Si", 0.9972, 0.9962, 0.0003], ["Si", 0.17, 0.3336, 0.9998], ["Si", 0.3302, 0.6677, 0.9987], ["Si", 0.3369, 0.1656, 0.9991], ["Si", 0.4997, 0.5014, 0.9991], ["Si", 0.6644, 0.8357, 0.9995], ["Si", 0.5035, 0.0034, 0.9982], ["Si", 0.6676, 0.334, 0.0015], ["Si", 0.8341, 0.6641, 0.0031], ["Si", 0.8374, 0.1735, 0.9987], ["C", 0.1653, 0.6679, 0.014], ["C", 0.3334, 0.9975, 0.0124], ["C", 0.1675, 0.1639, 0.0131], ["C", 0.3342, 0.5028, 0.0132], ["C", 0.498, 0.8344, 0.0128], ["C", 0.5002, 0.3343, 0.0138], ["C", 0.6663, 0.6687, 0.0134], ["C", 0.8329, 0.0027, 0.0129], ["C", 0.6678, 0.1671, 0.0139], ["C", 0.8341, 0.4975, 0.0154], ["C", 0.9993, 0.8339, 0.0152], ["C", 0.0031, 0.3347, 0.0139], ["Si", 0.1666, 0.6669, 0.0556], ["Si", 0.3336, 0.9995, 0.055], ["Si", 0.1669, 0.1661, 0.0551], ["Si", 0.3335, 0.5007, 0.0551], ["Si", 0.4995, 0.8336, 0.055], ["Si", 0.4997, 0.3334, 0.0554], ["Si", 0.6659, 0.6672, 0.0554], ["Si", 0.8332, 0.0007, 0.0551], ["Si", 0.6668, 0.1663, 0.0554], ["Si", 0.8335, 0.4991, 0.0564], ["Si", 0.0004, 0.834, 0.0563], ["Si", 0.0004, 0.3333, 0.0555], ["C", 0.1667, 0.5, 0.0693], ["C", 0.3333, 0.8333, 0.0693], ["C", 0.1667, 1.0, 0.0693], ["C", 0.3333, 0.3333, 0.0693], ["C", 0.5, 0.6667, 0.0693], ["C", 0.5, 0.1667, 0.0693], ["C", 0.6667, 0.5, 0.0693], ["C", 0.8333, 0.8333, 0.0693], ["C", 0.6667, 1.0, 0.0693], ["C", 0.8333, 0.3333, 0.0693], ["C", 0.0, 0.6667, 0.0693], ["C", 0.0, 0.1667, 0.0693], ["Si", 0.1667, 0.5, 0.1111], ["Si", 0.3333, 0.8333, 0.1111], ["Si", 0.1667, 1.0, 0.1111], ["Si", 0.3333, 0.3333, 0.1111], ["Si", 0.5, 0.6667, 0.1111], ["Si", 0.5, 0.1667, 0.1111], ["Si", 0.6667, 0.5, 0.1111], ["Si", 0.8333, 0.8333, 0.1111], ["Si", 0.6667, 1.0, 0.1111], ["Si", 0.8333, 0.3333, 0.1111], ["Si", 0.0, 0.6667, 0.1111], ["Si", 0.0, 0.1667, 0.1111], ["C", 0.1667, 0.6667, 0.125], ["C", 0.3333, 0.0, 0.125], ["C", 0.1667, 0.1667, 0.125], ["C", 0.3333, 0.5, 0.125], ["C", 0.5, 0.8333, 0.125], ["C", 0.5, 0.3333, 0.125], ["C", 0.6667, 0.6667, 0.125], ["C", 0.8333, 0.0, 0.125], ["C", 0.6667, 0.1667, 0.125], ["C", 0.8333, 0.5, 0.125], ["C", 0.0, 0.8333, 0.125], ["C", 0.0, 0.3333, 0.125], ["Si", 0.1667, 0.6667, 0.1666], ["Si", 0.3333, 0.0, 0.1666], ["Si", 0.1667, 0.1667, 0.1666], ["Si", 0.3333, 0.5, 0.1666], ["Si", 0.5, 0.8333, 0.1666], ["Si", 0.5, 0.3333, 0.1666], ["Si", 0.6667, 0.6667, 0.1666], ["Si", 0.8333, 0.0, 0.1666], ["Si", 0.6667, 0.1667, 0.1666], ["Si", 0.8333, 0.5, 0.1666], ["Si", 0.0, 0.8333, 0.1666], ["Si", 0.0, 0.3333, 0.1666], ["C", 1.0, 0.5, 0.1803], ["C", 0.1667, 0.8333, 0.1803], ["C", 0.0, 0.0, 0.1803], ["C", 0.1667, 0.3333, 0.1803], ["C", 0.3333, 0.6667, 0.1803], ["C", 0.3333, 0.1667, 0.1803], ["C", 0.5, 0.5, 0.1803], ["C", 0.6667, 0.8333, 0.1803], ["C", 0.5, 1.0, 0.1803], ["C", 0.6667, 0.3333, 0.1803], ["C", 0.8333, 0.6667, 0.1803], ["C", 0.8333, 0.1667, 0.1803], ["Si", 1.0, 0.5, 0.2221], ["Si", 0.1667, 0.8333, 0.2221], ["Si", 0.0, 0.0, 0.2221], ["Si", 0.1667, 0.3333, 0.2221], ["Si", 0.3333, 0.6667, 0.2221], ["Si", 0.3333, 0.1667, 0.2221], ["Si", 0.5, 0.5, 0.2221], ["Si", 0.6667, 0.8333, 0.2221], ["Si", 0.5, 1.0, 0.2221], ["Si", 0.6667, 0.3333, 0.2221], ["Si", 0.8333, 0.6667, 0.2221], ["Si", 0.8333, 0.1667, 0.2221], ["C", 0.1667, 0.6667, 0.236], ["C", 0.3333, 0.0, 0.236], ["C", 0.1667, 0.1667, 0.236], ["C", 0.3333, 0.5, 0.236], ["C", 0.5, 0.8333, 0.236], ["C", 0.5, 0.3333, 0.236], ["C", 0.6667, 0.6667, 0.236], ["C", 0.8333, 0.0, 0.236], ["C", 0.6667, 0.1667, 0.236], ["C", 0.8333, 0.5, 0.236], ["C", 0.0, 0.8333, 0.236], ["C", 0.0, 0.3333, 0.236], ["H", 0.1667, 0.6667, 0.2596], ["H", 0.3333, 0.0, 0.2596], ["H", 0.1667, 0.1667, 0.2596], ["H", 0.3333, 0.5, 0.2596], ["H", 0.5, 0.8333, 0.2596], ["H", 0.5, 0.3333, 0.2596], ["H", 0.6667, 0.6667, 0.2596], ["H", 0.8333, 0.0, 0.2596], ["H", 0.6667, 0.1667, 0.2596], ["H", 0.8333, 0.5, 0.2596], ["H", 0.0, 0.8333, 0.2596], ["H", 0.0, 0.3333, 0.2596], ["Mg", 0.5557, 0.899, 0.7246], ["Mg", 0.508, 0.3383, 0.6658], ["Al", 0.1725, 0.301, 0.8779], ["O", 0.8267, 0.6512, 0.7635], ["O", 0.9564, 0.6149, 0.8613], ["O", 0.6539, 0.9837, 0.6845], ["O", 0.82, 0.3014, 0.6905], ["O", 0.8017, 0.8193, 0.8663], ["O", 0.9633, 0.7851, 0.8162], ["O", 0.8445, 0.6564, 0.9678], ["N", 0.8446, 0.1906, 0.9605], ["N", 0.4869, 0.501, 0.6432], ["O", 0.0086, 0.1689, 0.6916], ["Al", 0.0039, 0.7478, 0.7807], ["Al", 0.3542, 0.5995, 0.7599], ["Al", 0.2083, 0.1325, 0.8415], ["Mg", 0.7384, 0.3881, 0.8421], ["O", 0.5611, 0.7381, 0.8392], ["O", 0.5573, 0.0672, 0.7474], ["O", 0.6955, 0.3527, 0.7379], ["Mg", 0.0982, 0.8483, 0.7206], ["O", 0.1893, 0.5227, 0.6859], ["Mg", 0.8664, 0.0092, 0.7713], ["Mg", 0.8273, 0.444, 0.7714], ["Mg", 0.8227, 0.6497, 0.8864], ["O", 0.5006, 0.4984, 0.9633], ["O", 0.1507, 0.2113, 0.9112], ["O", 0.3179, 0.5744, 0.7978], ["Al", 0.2166, 0.0999, 0.7715], ["O", 0.6652, 0.5125, 0.8587], ["O", 0.1709, 0.4646, 0.88], ["O", 0.7758, 0.0014, 0.733], ["O", 0.5597, 0.2005, 0.8591], ["O", 0.6537, 0.3096, 0.6412], ["Al", 0.9891, 0.8616, 0.6612], ["Al", 0.8294, 0.3496, 0.9439], ["Mg", 0.6814, 0.6733, 0.6626], ["Mg", 0.1562, 0.1643, 0.6636], ["O", 0.7934, 0.0723, 0.8108], ["O", 0.5043, 0.3275, 0.9191], ["O", 0.0335, 0.5944, 0.7849], ["Al", 0.2008, 0.8961, 0.8998], ["N", 0.7593, 0.9715, 0.9102], ["O", 0.6545, 0.8498, 0.9631], ["O", 0.1726, 0.4529, 0.7461], ["O", 0.4944, 0.9796, 0.6417], ["Al", 0.6726, 0.147, 0.8785], ["O", 0.331, 0.3216, 0.8572], ["O", 0.6483, 0.5227, 0.6943], ["O", 0.185, 0.7164, 0.9095], ["O", 0.9994, 0.4904, 0.6404], ["Al", 0.6653, 0.1737, 0.6672], ["Mg", 0.8006, 0.4732, 0.7036], ["O", 0.1575, 0.8282, 0.6418], ["N", 0.0473, 0.1468, 0.8529], ["O", 0.2995, 0.1476, 0.8084], ["O", 0.2154, 0.7248, 0.8326], ["Mg", 0.1368, 0.6507, 0.6625], ["O", 0.7592, 0.6985, 0.9236], ["O", 0.8497, 0.8482, 0.6861], ["O", 0.596, 0.9727, 0.8608], ["O", 0.5155, 0.714, 0.901], ["Mg", 0.9922, 0.4824, 0.8843], ["O", 0.3262, 0.1712, 0.6412], ["O", 0.3545, 0.1665, 0.9632], ["O", 0.2012, 0.9491, 0.8586], ["O", 0.857, 0.696, 0.641], ["O", 0.9845, 0.9754, 0.9635], ["Mg", 0.3174, 0.6541, 0.8935], ["Mg", 0.3321, 0.0183, 0.6655], ["Mg", 0.3322, 0.3187, 0.9407], ["Mg", 0.3616, 0.9064, 0.7674], ["O", 0.6628, 0.1747, 0.9175], ["O", 0.1731, 0.3452, 0.6419], ["Al", 0.1809, 0.6002, 0.7203], ["Mg", 0.4278, 0.9949, 0.8418], ["Mg", 0.6654, 0.4986, 0.9415], ["O", 0.5242, 0.025, 0.9616], ["O", 0.3932, 0.2129, 0.7537], ["N", 0.5039, 0.1615, 0.69], ["Al", 0.5065, 0.542, 0.7085], ["O", 0.0032, 0.5028, 0.9639], ["O", 0.8463, 0.2761, 0.8607], ["O", 0.3073, 0.6711, 0.9628], ["O", 0.5108, 0.5887, 0.7463], ["O", 0.3474, 0.6821, 0.6417], ["O", 0.6844, 0.3228, 0.8016], ["Al", 0.4828, 0.1567, 0.9352], ["O", 0.6623, 0.8261, 0.6383], ["O", 0.029, 0.8689, 0.9094], ["Al", 0.0514, 0.3146, 0.774], ["Mg", 0.7425, 0.6917, 0.8318], ["N", 0.3465, 0.7428, 0.7395], ["Al", 0.5312, 0.8355, 0.6597], ["Al", 0.8365, 0.0009, 0.6964], ["O", 0.3672, 0.025, 0.9102], ["Al", 0.9447, 0.8084, 0.9444], ["N", 0.1584, 0.906, 0.7628], ["Al", 0.6466, 0.8425, 0.8745], ["Al", 0.9327, 0.2087, 0.8347], ["Al", 0.6617, 0.647, 0.7721], ["Al", 0.5202, 0.2009, 0.7294], ["O", 0.5, 0.953, 0.8032], ["Mg", 0.507, 0.3387, 0.877], ["O", 0.7003, 0.8172, 0.7874], ["O", 0.1742, 0.3228, 0.9643], ["O", 0.5009, 0.6845, 0.6869], ["Al", 0.3327, 0.5084, 0.6638], ["O", 0.0111, 0.0063, 0.6383], ["Mg", 0.9482, 0.9907, 0.8874], ["Mg", 0.6748, 0.1459, 0.7871], ["O", 0.0517, 0.3714, 0.8123], ["Mg", 0.7714, 0.2007, 0.7286], ["Mg", 0.433, 0.5302, 0.8283], ["Mg", 0.0106, 0.1613, 0.9433], ["Al", 0.6224, 0.8921, 0.8151], ["Al", 0.1548, 0.6694, 0.9479], ["O", 0.8154, 0.171, 0.6411], ["O", 0.1421, 0.9669, 0.6858], ["Mg", 0.9862, 0.3257, 0.666], ["Al", 0.079, 0.7672, 0.8415], ["O", 0.8564, 0.4694, 0.9149], ["N", 0.088, 0.1677, 0.7649], ["Al", 0.1543, 0.5725, 0.8094], ["O", 0.0479, 0.6475, 0.7073], ["O", 0.3395, 0.388, 0.6962], ["O", 0.8755, 0.2749, 0.7649], ["O", 0.68, 0.3417, 0.9649], ["Mg", 0.1617, 0.2761, 0.7227], ["Mg", 0.4998, 0.3129, 0.7918], ["Al", 0.6878, 0.0431, 0.9402], ["O", 0.5721, 0.5221, 0.8007], ["O", 0.1302, 0.8106, 0.9633], ["Al", 0.659, 0.7857, 0.9275]]}, "structure_after_r2scan": {"lattice_angstrom": [[9.228, 5.328, 0.0], [-9.228, 5.328, 0.0], [0.0, 0.0, 45.345]], "sites_fractional": [["Si", 0.9964, 0.4964, 0.6046], ["Si", 0.1643, 0.8328, 0.6044], ["Si", 0.0006, 0.0025, 0.6023], ["Si", 0.1668, 0.337, 0.6043], ["Si", 0.3349, 0.6691, 0.6036], ["Si", 0.3324, 0.1701, 0.6045], ["Si", 0.4967, 0.5, 0.6061], ["Si", 0.6676, 0.8319, 0.6023], ["Si", 0.4989, 0.9973, 0.6039], ["Si", 0.6634, 0.3297, 0.6049], ["Si", 0.8367, 0.6701, 0.6045], ["Si", 0.8279, 0.1654, 0.6048], ["C", 0.1657, 0.6666, 0.5912], ["C", 0.3322, 0.0004, 0.5916], ["C", 0.1672, 0.1705, 0.5902], ["C", 0.3319, 0.5021, 0.5904], ["C", 0.5, 0.8333, 0.5897], ["C", 0.4994, 0.3341, 0.5908], ["C", 0.6676, 0.6651, 0.5905], ["C", 0.8329, 0.0013, 0.5903], ["C", 0.6632, 0.1644, 0.5901], ["C", 0.8314, 0.4996, 0.5915], ["C", 0.0012, 0.8349, 0.5898], ["C", 0.9976, 0.3311, 0.5908], ["Si", 0.1664, 0.6664, 0.5491], ["Si", 0.3333, 0.0003, 0.5492], ["Si", 0.1671, 0.168, 0.5487], ["Si", 0.333, 0.5003, 0.5489], ["Si", 0.4998, 0.8332, 0.5484], ["Si", 0.5, 0.3337, 0.5493], ["Si", 0.6668, 0.6656, 0.549], ["Si", 0.8333, 0.0006, 0.5487], ["Si", 0.6658, 0.1661, 0.5488], ["Si", 0.8324, 0.4998, 0.5493], ["Si", 0.0001, 0.8332, 0.5485], ["Si", 0.9995, 0.3326, 0.5491], ["C", 0.1667, 0.5, 0.5351], ["C", 0.3333, 0.8333, 0.5351], ["C", 0.1667, 1.0, 0.5351], ["C", 0.3333, 0.3333, 0.5351], ["C", 0.5, 0.6667, 0.5351], ["C", 0.5, 0.1667, 0.5351], ["C", 0.6667, 0.5, 0.5351], ["C", 0.8333, 0.8333, 0.5351], ["C", 0.6667, 1.0, 0.5351], ["C", 0.8333, 0.3333, 0.5351], ["C", 0.0, 0.6667, 0.5351], ["C", 0.0, 0.1667, 0.5351], ["Si", 0.1667, 0.5, 0.4933], ["Si", 0.3333, 0.8333, 0.4933], ["Si", 0.1667, 1.0, 0.4933], ["Si", 0.3333, 0.3333, 0.4933], ["Si", 0.5, 0.6667, 0.4933], ["Si", 0.5, 0.1667, 0.4933], ["Si", 0.6667, 0.5, 0.4933], ["Si", 0.8333, 0.8333, 0.4933], ["Si", 0.6667, 1.0, 0.4933], ["Si", 0.8333, 0.3333, 0.4933], ["Si", 0.0, 0.6667, 0.4933], ["Si", 0.0, 0.1667, 0.4933], ["C", 0.1667, 0.6667, 0.4794], ["C", 0.3333, 0.0, 0.4794], ["C", 0.1667, 0.1667, 0.4794], ["C", 0.3333, 0.5, 0.4794], ["C", 0.5, 0.8333, 0.4794], ["C", 0.5, 0.3333, 0.4794], ["C", 0.6667, 0.6667, 0.4794], ["C", 0.8333, 0.0, 0.4794], ["C", 0.6667, 0.1667, 0.4794], ["C", 0.8333, 0.5, 0.4794], ["C", 0.0, 0.8333, 0.4794], ["C", 0.0, 0.3333, 0.4794], ["Si", 0.1667, 0.6667, 0.4378], ["Si", 0.3333, 0.0, 0.4378], ["Si", 0.1667, 0.1667, 0.4378], ["Si", 0.3333, 0.5, 0.4378], ["Si", 0.5, 0.8333, 0.4378], ["Si", 0.5, 0.3333, 0.4378], ["Si", 0.6667, 0.6667, 0.4378], ["Si", 0.8333, 0.0, 0.4378], ["Si", 0.6667, 0.1667, 0.4378], ["Si", 0.8333, 0.5, 0.4378], ["Si", 0.0, 0.8333, 0.4378], ["Si", 0.0, 0.3333, 0.4378], ["C", 1.0, 0.5, 0.424], ["C", 0.1667, 0.8333, 0.424], ["C", 0.0, 0.0, 0.424], ["C", 0.1667, 0.3333, 0.424], ["C", 0.3333, 0.6667, 0.424], ["C", 0.3333, 0.1667, 0.424], ["C", 0.5, 0.5, 0.424], ["C", 0.6667, 0.8333, 0.424], ["C", 0.5, 1.0, 0.424], ["C", 0.6667, 0.3333, 0.424], ["C", 0.8333, 0.6667, 0.424], ["C", 0.8333, 0.1667, 0.424], ["Si", 1.0, 0.5, 0.3822], ["Si", 0.1667, 0.8333, 0.3822], ["Si", 0.0, 0.0, 0.3822], ["Si", 0.1667, 0.3333, 0.3822], ["Si", 0.3333, 0.6667, 0.3822], ["Si", 0.3333, 0.1667, 0.3822], ["Si", 0.5, 0.5, 0.3822], ["Si", 0.6667, 0.8333, 0.3822], ["Si", 0.5, 1.0, 0.3822], ["Si", 0.6667, 0.3333, 0.3822], ["Si", 0.8333, 0.6667, 0.3822], ["Si", 0.8333, 0.1667, 0.3822], ["C", 0.1667, 0.6667, 0.3683], ["C", 0.3333, 0.0, 0.3683], ["C", 0.1667, 0.1667, 0.3683], ["C", 0.3333, 0.5, 0.3683], ["C", 0.5, 0.8333, 0.3683], ["C", 0.5, 0.3333, 0.3683], ["C", 0.6667, 0.6667, 0.3683], ["C", 0.8333, 0.0, 0.3683], ["C", 0.6667, 0.1667, 0.3683], ["C", 0.8333, 0.5, 0.3683], ["C", 0.0, 0.8333, 0.3683], ["C", 0.0, 0.3333, 0.3683], ["H", 0.1667, 0.6667, 0.3447], ["H", 0.3333, 0.0, 0.3447], ["H", 0.1667, 0.1667, 0.3447], ["H", 0.3333, 0.5, 0.3447], ["H", 0.5, 0.8333, 0.3447], ["H", 0.5, 0.3333, 0.3447], ["H", 0.6667, 0.6667, 0.3447], ["H", 0.8333, 0.0, 0.3447], ["H", 0.6667, 0.1667, 0.3447], ["H", 0.8333, 0.5, 0.3447], ["H", 0.0, 0.8333, 0.3447], ["H", 0.0, 0.3333, 0.3447], ["Si", 0.9981, 0.4956, 0.0028], ["Si", 0.1609, 0.8325, 0.0014], ["Si", 0.9963, 0.995, 0.0008], ["Si", 0.1681, 0.3302, 0.9993], ["Si", 0.3325, 0.6638, 0.9992], ["Si", 0.3358, 0.1616, 0.9986], ["Si", 0.4982, 0.4976, 0.9985], ["Si", 0.6648, 0.8337, 0.9995], ["Si", 0.5022, 0.0009, 0.9981], ["Si", 0.6674, 0.3329, 0.0014], ["Si", 0.8337, 0.6619, 0.0033], ["Si", 0.8353, 0.1712, 0.9987], ["C", 0.1661, 0.6662, 0.0137], ["C", 0.3335, 0.9961, 0.0128], ["C", 0.1675, 0.1623, 0.013], ["C", 0.3333, 0.499, 0.0131], ["C", 0.498, 0.8324, 0.0127], ["C", 0.4991, 0.3315, 0.0133], ["C", 0.6652, 0.6659, 0.0131], ["C", 0.8319, 0.001, 0.0131], ["C", 0.6662, 0.1654, 0.0137], ["C", 0.8327, 0.4958, 0.0161], ["C", 0.9981, 0.8324, 0.0157], ["C", 0.0022, 0.3316, 0.0143], ["Si", 0.1669, 0.6667, 0.0557], ["Si", 0.3338, 0.9995, 0.0551], ["Si", 0.1671, 0.1658, 0.055], ["Si", 0.3334, 0.4999, 0.055], ["Si", 0.4994, 0.8333, 0.055], ["Si", 0.4995, 0.3329, 0.0551], ["Si", 0.6656, 0.6665, 0.0552], ["Si", 0.8329, 0.0005, 0.0551], ["Si", 0.6665, 0.166, 0.0553], ["Si", 0.8329, 0.4987, 0.0567], ["Si", 1.0, 0.8338, 0.0565], ["Si", 0.0002, 0.3324, 0.0556], ["C", 0.1667, 0.5, 0.0693], ["C", 0.3333, 0.8333, 0.0693], ["C", 0.1667, 1.0, 0.0693], ["C", 0.3333, 0.3333, 0.0693], ["C", 0.5, 0.6667, 0.0693], ["C", 0.5, 0.1667, 0.0693], ["C", 0.6667, 0.5, 0.0693], ["C", 0.8333, 0.8333, 0.0693], ["C", 0.6667, 1.0, 0.0693], ["C", 0.8333, 0.3333, 0.0693], ["C", 0.0, 0.6667, 0.0693], ["C", 0.0, 0.1667, 0.0693], ["Si", 0.1667, 0.5, 0.1111], ["Si", 0.3333, 0.8333, 0.1111], ["Si", 0.1667, 1.0, 0.1111], ["Si", 0.3333, 0.3333, 0.1111], ["Si", 0.5, 0.6667, 0.1111], ["Si", 0.5, 0.1667, 0.1111], ["Si", 0.6667, 0.5, 0.1111], ["Si", 0.8333, 0.8333, 0.1111], ["Si", 0.6667, 1.0, 0.1111], ["Si", 0.8333, 0.3333, 0.1111], ["Si", 0.0, 0.6667, 0.1111], ["Si", 0.0, 0.1667, 0.1111], ["C", 0.1667, 0.6667, 0.125], ["C", 0.3333, 0.0, 0.125], ["C", 0.1667, 0.1667, 0.125], ["C", 0.3333, 0.5, 0.125], ["C", 0.5, 0.8333, 0.125], ["C", 0.5, 0.3333, 0.125], ["C", 0.6667, 0.6667, 0.125], ["C", 0.8333, 0.0, 0.125], ["C", 0.6667, 0.1667, 0.125], ["C", 0.8333, 0.5, 0.125], ["C", 0.0, 0.8333, 0.125], ["C", 0.0, 0.3333, 0.125], ["Si", 0.1667, 0.6667, 0.1666], ["Si", 0.3333, 0.0, 0.1666], ["Si", 0.1667, 0.1667, 0.1666], ["Si", 0.3333, 0.5, 0.1666], ["Si", 0.5, 0.8333, 0.1666], ["Si", 0.5, 0.3333, 0.1666], ["Si", 0.6667, 0.6667, 0.1666], ["Si", 0.8333, 0.0, 0.1666], ["Si", 0.6667, 0.1667, 0.1666], ["Si", 0.8333, 0.5, 0.1666], ["Si", 0.0, 0.8333, 0.1666], ["Si", 0.0, 0.3333, 0.1666], ["C", 1.0, 0.5, 0.1803], ["C", 0.1667, 0.8333, 0.1803], ["C", 0.0, 0.0, 0.1803], ["C", 0.1667, 0.3333, 0.1803], ["C", 0.3333, 0.6667, 0.1803], ["C", 0.3333, 0.1667, 0.1803], ["C", 0.5, 0.5, 0.1803], ["C", 0.6667, 0.8333, 0.1803], ["C", 0.5, 1.0, 0.1803], ["C", 0.6667, 0.3333, 0.1803], ["C", 0.8333, 0.6667, 0.1803], ["C", 0.8333, 0.1667, 0.1803], ["Si", 1.0, 0.5, 0.2221], ["Si", 0.1667, 0.8333, 0.2221], ["Si", 0.0, 0.0, 0.2221], ["Si", 0.1667, 0.3333, 0.2221], ["Si", 0.3333, 0.6667, 0.2221], ["Si", 0.3333, 0.1667, 0.2221], ["Si", 0.5, 0.5, 0.2221], ["Si", 0.6667, 0.8333, 0.2221], ["Si", 0.5, 1.0, 0.2221], ["Si", 0.6667, 0.3333, 0.2221], ["Si", 0.8333, 0.6667, 0.2221], ["Si", 0.8333, 0.1667, 0.2221], ["C", 0.1667, 0.6667, 0.236], ["C", 0.3333, 0.0, 0.236], ["C", 0.1667, 0.1667, 0.236], ["C", 0.3333, 0.5, 0.236], ["C", 0.5, 0.8333, 0.236], ["C", 0.5, 0.3333, 0.236], ["C", 0.6667, 0.6667, 0.236], ["C", 0.8333, 0.0, 0.236], ["C", 0.6667, 0.1667, 0.236], ["C", 0.8333, 0.5, 0.236], ["C", 0.0, 0.8333, 0.236], ["C", 0.0, 0.3333, 0.236], ["H", 0.1667, 0.6667, 0.2596], ["H", 0.3333, 0.0, 0.2596], ["H", 0.1667, 0.1667, 0.2596], ["H", 0.3333, 0.5, 0.2596], ["H", 0.5, 0.8333, 0.2596], ["H", 0.5, 0.3333, 0.2596], ["H", 0.6667, 0.6667, 0.2596], ["H", 0.8333, 0.0, 0.2596], ["H", 0.6667, 0.1667, 0.2596], ["H", 0.8333, 0.5, 0.2596], ["H", 0.0, 0.8333, 0.2596], ["H", 0.0, 0.3333, 0.2596], ["Mg", 0.5527, 0.9022, 0.7247], ["Mg", 0.5055, 0.3371, 0.6649], ["Al", 0.1804, 0.3063, 0.8787], ["O", 0.8219, 0.657, 0.7627], ["O", 0.0392, 0.7036, 0.8722], ["O", 0.6516, 0.9832, 0.684], ["O", 0.8181, 0.3012, 0.6894], ["O", 0.8096, 0.8237, 0.8668], ["O", 0.9516, 0.765, 0.8168], ["O", 0.8475, 0.6538, 0.9681], ["N", 0.8411, 0.1898, 0.9606], ["N", 0.4848, 0.5001, 0.6429], ["O", 0.0054, 0.1686, 0.6908], ["Al", 0.9978, 0.7462, 0.7801], ["Al", 0.3536, 0.6038, 0.7587], ["Al", 0.2205, 0.1516, 0.8394], ["Mg", 0.7312, 0.3672, 0.8399], ["O", 0.5708, 0.7399, 0.8391], ["O", 0.5525, 0.0683, 0.7472], ["O", 0.6919, 0.3532, 0.7363], ["Mg", 0.0973, 0.8506, 0.7209], ["O", 0.1879, 0.5236, 0.6856], ["Mg", 0.8637, 0.0121, 0.7701], ["Mg", 0.8229, 0.4432, 0.7695], ["Mg", 0.8455, 0.6715, 0.8871], ["O", 0.4946, 0.4897, 0.9626], ["O", 0.1463, 0.2011, 0.9106], ["O", 0.3169, 0.5801, 0.7964], ["Al", 0.2147, 0.1081, 0.7698], ["O", 0.7039, 0.516, 0.8597], ["O", 0.1887, 0.4711, 0.8866], ["O", 0.7726, 0.0039, 0.7321], ["O", 0.5613, 0.1983, 0.859], ["O", 0.6518, 0.3087, 0.6407], ["Al", 0.9872, 0.8615, 0.6613], ["Al", 0.8347, 0.3532, 0.945], ["Mg", 0.6787, 0.673, 0.6623], ["Mg", 0.1554, 0.1645, 0.6634], ["O", 0.7985, 0.0776, 0.81], ["O", 0.495, 0.311, 0.9181], ["O", 0.0281, 0.5928, 0.7806], ["Al", 0.1757, 0.8488, 0.9003], ["N", 0.771, 0.9787, 0.9111], ["O", 0.6555, 0.8469, 0.9633], ["O", 0.1708, 0.4566, 0.7452], ["O", 0.496, 0.9806, 0.6411], ["Al", 0.6784, 0.1471, 0.8777], ["O", 0.3435, 0.3369, 0.8574], ["O", 0.6453, 0.5217, 0.6935], ["O", 0.1805, 0.691, 0.9157], ["O", 0.9986, 0.4911, 0.6402], ["Al", 0.6632, 0.1713, 0.6661], ["Mg", 0.797, 0.4718, 0.7019], ["O", 0.1567, 0.8291, 0.6416], ["N", 0.0576, 0.1611, 0.8519], ["O", 0.3024, 0.1815, 0.8049], ["O", 0.2112, 0.7367, 0.826], ["Mg", 0.1362, 0.6514, 0.6621], ["O", 0.7633, 0.6957, 0.9241], ["O", 0.8473, 0.8482, 0.686], ["O", 0.608, 0.9747, 0.8596], ["O", 0.5277, 0.7185, 0.9026], ["Mg", 0.0307, 0.5214, 0.8888], ["O", 0.3245, 0.1703, 0.6409], ["O", 0.349, 0.1537, 0.9625], ["O", 0.2198, 0.9841, 0.8504], ["O", 0.8559, 0.696, 0.641], ["O", 0.9812, 0.9732, 0.9643], ["Mg", 0.3284, 0.6289, 0.913], ["Mg", 0.3297, 0.017, 0.6649], ["Mg", 0.3239, 0.3019, 0.9404], ["Mg", 0.3577, 0.9064, 0.7682], ["O", 0.6464, 0.1588, 0.9161], ["O", 0.1717, 0.3451, 0.6416], ["Al", 0.178, 0.6022, 0.7197], ["Mg", 0.4282, 0.9972, 0.8426], ["Mg", 0.6596, 0.4906, 0.941], ["O", 0.5188, 0.0173, 0.9612], ["O", 0.3887, 0.2165, 0.7508], ["N", 0.5033, 0.1595, 0.689], ["Al", 0.5042, 0.5399, 0.7082], ["O", 0.9999, 0.4975, 0.9658], ["O", 0.8465, 0.2768, 0.8587], ["O", 0.3091, 0.66, 0.9627], ["O", 0.5071, 0.5867, 0.7462], ["O", 0.3466, 0.6817, 0.6414], ["O", 0.6772, 0.3217, 0.7994], ["Al", 0.4633, 0.1306, 0.9316], ["O", 0.6603, 0.8254, 0.6382], ["O", 0.0309, 0.8716, 0.9116], ["Al", 0.0471, 0.316, 0.7725], ["Mg", 0.7416, 0.6848, 0.833], ["N", 0.3435, 0.7468, 0.7387], ["Al", 0.5296, 0.835, 0.6596], ["Al", 0.8337, 0.0011, 0.6958], ["O", 0.3463, 0.9906, 0.9075], ["Al", 0.9478, 0.809, 0.946], ["N", 0.1541, 0.9102, 0.7637], ["Al", 0.6512, 0.8423, 0.8744], ["Al", 0.9382, 0.2153, 0.8337], ["Al", 0.6593, 0.6539, 0.7722], ["Al", 0.5165, 0.2005, 0.7281], ["O", 0.5023, 0.9579, 0.8037], ["Mg", 0.5205, 0.3467, 0.8763], ["O", 0.692, 0.8238, 0.7857], ["O", 0.1694, 0.3164, 0.9638], ["O", 0.4991, 0.6829, 0.6864], ["Al", 0.3316, 0.5085, 0.6634], ["O", 0.0108, 0.0056, 0.6383], ["Mg", 0.9623, 0.0022, 0.887], ["Mg", 0.6724, 0.1456, 0.786], ["O", 0.0505, 0.3786, 0.8106], ["Mg", 0.7674, 0.2009, 0.7275], ["Mg", 0.427, 0.538, 0.8272], ["Mg", 0.0021, 0.1535, 0.9424], ["Al", 0.6264, 0.8988, 0.8158], ["Al", 0.1502, 0.6635, 0.9532], ["O", 0.8139, 0.1699, 0.6406], ["O", 0.1402, 0.9679, 0.6858], ["Mg", 0.9846, 0.3256, 0.6652], ["Al", 0.0993, 0.8008, 0.8392], ["O", 0.8635, 0.4626, 0.9144], ["N", 0.0822, 0.1696, 0.7628], ["Al", 0.1506, 0.5783, 0.8055], ["O", 0.0466, 0.6504, 0.7065], ["O", 0.337, 0.3873, 0.6955], ["O", 0.8715, 0.2762, 0.7635], ["O", 0.686, 0.3463, 0.9651], ["Mg", 0.1586, 0.2779, 0.7216], ["Mg", 0.499, 0.3234, 0.7887], ["Al", 0.6861, 0.0442, 0.9397], ["O", 0.5746, 0.5301, 0.8015], ["O", 0.1313, 0.8115, 0.9647], ["Al", 0.6758, 0.7947, 0.9277]]}, "definitions": "The barrier for holes is the channel's valence edge less the insulator's, and that for electrons is the insulator's conduction edge less the channel's. By our own rule, the glass's valence edge passes over one filled level for every 20 anions, which in oxides usually puts it 0.2 to 0.7 eV under the highest, and with nitrogen can put it further. Its conduction edge passes over up to as many empty levels that are spread over fewer than ten atoms.", "run_times": ["r²SCAN and HSE06 on the channel's crystal (8 atoms): 8 s on 16 vCPUs (Intel Xeon).", "melt, quench and vibrations of the glass with PET-MAD, 6 runs (127 atoms): 1,495 to 3,050 s each on 4 vCPUs (AMD EPYC, Intel Xeon).", "r²SCAN relaxation of the glass in the DFT code, 6 runs (127 atoms): 108 to 503 s each on 16 vCPUs (Intel Xeon).", "levels of the glass in the DFT code, once with HSE06 and twice with dielectric-dependent PBE0, 6 runs (127 atoms): 316 to 411 s each on 16 vCPUs (Intel Xeon).", "melt and quench of the insulator on the channel with PET-MAD, 10 runs (302 atoms): 860 to 1,791 s each on 16 vCPUs (AMD EPYC, Intel Xeon).", "r²SCAN relaxation of the stack in the DFT code, 10 runs (398 atoms): 168 to 480 s each on 16 vCPUs (Intel Xeon)."]}